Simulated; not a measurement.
{"formula": "K4Be3O5", "space_group": "C2/c", "property": "quasiparticle band gap", "method": {"name": "G₀W₀ from r²SCAN, without phonons or spin–orbit coupling", "program": "dft", "known_error": "In our tests on 25 oxides such as SnO₂, CaO and LaAlO₃, G₀W₀ from r²SCAN missed 12 measured band gaps by 0.4 eV on average, either way, and lay 0.3 above 13 edges of absorption."}, "notes": ["Excitons absorb light below this gap: by some tens of meV in a covalent semiconductor, by up to several tenths of an eV in an oxide, and by 1 to 4 eV where molecular ions or separate groups, such as NO₂⁻ or VO₄³⁻, hold them.", "The DFT code gives the quasiparticle levels, and our own scripts extrapolate them in plane waves and k-points and interpolate them onto a denser mesh of k-points.", "Coordinates of k are in the reciprocal axes of the conventional cell."], "caution": "Some of these results are doubtful; see the notes after them.", "values": {"band_gap_eV": 6.22, "gap_type": "indirect, but nearly direct", "valence_top_at": "zone-boundary point k = (1, 0, 0)", "conduction_bottom_at": "Γ", "least_direct_gap_eV": 6.26, "least_direct_gap_at": "Γ", "numerical_error_eV": 0.09, "quasiparticle_weight_at_valence_top": 0.79, "quasiparticle_weight_at_conduction_bottom": 0.87, "gap_between_the_same_states_in_r²SCAN_eV": 3.94, "gap_between_the_same_states_with_bare_exchange_eV": 12.7}, "structure": {"cell": {"a": 10.28, "b": 7.214, "c": 10.733, "beta": 118.1}, "sites": [["K", "8f", 0.1659, 0.107, 0.0937], ["K", "8f", 0.1726, 0.4203, 0.5767], ["Be", "4e", 0, 0.2314, 0.25], ["Be", "4e", 0, 0.5197, 0.25], ["Be", "4e", 0, 0.8096, 0.25], ["O", "4e", 0, 0.021, 0.25], ["O", "8f", 0.052, 0.324, 0.8783], ["O", "8f", 0.1274, 0.3609, 0.2672]], "relaxed_in": "r²SCAN", "starting_structure": "a calculated one from the Materials Project"}, "ground_state": {"method": "r²SCAN", "program": "dft", "energy_above_hull_meV_per_atom": 0, "band_gap_eV": 3.92, "magnetic_order": "none"}, "notes_on_the_results": {"notes": ["Other k-points, in another valley or along a flat band, lie so near an edge in energy that whether the gap is direct is too close to tell. Taken at face value, the valence band is about as high at a point near k = (0.6, 0, −0.74) as at the zone-boundary point k = (1, 0, 0).", "In r²SCAN the valence-band top is at a point near k = (0.51, 0, −0.72), where G₀W₀'s band is too near its own top to tell which is higher.", "On 15 k-points, with the screening and the empty bands cut off at 100 eV, G₀W₀'s gap is an unconverged 5.66 eV. Extrapolating the mesh, from 9 and 15 points, changes that by −0.01 eV. Extrapolating the basis, by runs with harder PAW files and cutoffs of up to 260 eV on a coarser mesh, and by a remainder that is fitted to higher cutoffs in small cells, changes it by +0.57 eV. An edge lies between the mesh's points, where the correction is interpolated. The numerical error is about ±0.09 eV, mostly from the basis."]}, "run_times": {"this_property": ["G₀W₀@r²SCAN quasiparticle energies with their ground state, 3 runs (24 atoms): from 30 s (4 k-points, 869 bands, 100 eV screening cutoff) to 1.9 min (4 k-points, 936 bands, 105 eV screening cutoff) on 4 vCPUs (Intel Xeon), summing to 3.5 min.", "G₀W₀@r²SCAN quasiparticle energies with their ground state, 2 runs (24 atoms): 30 s (15 k-points, 869 bands, 100 eV screening cutoff) and 36 s (4 k-points, 1,767 bands, 165 eV screening cutoff) on 16 vCPUs (Intel Xeon).", "G₀W₀@r²SCAN quasiparticle energies with their ground state (24 atoms, 4 k-points, 3,420 bands, 260 eV screening cutoff): 54 s on 60 vCPUs (Intel Xeon).", "r²SCAN single point with band energies (24 atoms, 40 k-points, bands at 7 k-points): 23 s on 4 vCPUs (Intel Xeon).", "Together these used 87 vCPU-minutes."]}}